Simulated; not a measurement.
{"formula": "NaTl2ScI6", "space_group": "R3", "property": "Bader charges", "method": {"name": "r²SCAN+rVV10, with Bader's analysis of the density", "program": "our DFT code", "known_error": "In our tests on over 100 crystals, our DFT code's and VASP's mean charges of an element differed by 0.01 e in the median, and by about 0.3 e at most, in perchlorates, where our DFT code's match a calculation with all the electrons."}, "notes": ["A Bader charge is not an oxidation state: in a salt it's usually smaller, and in an alloy it also counts how the atoms share the space.", "Our own script averages the atoms' charges, and gives any maximum of the density on a bond between two like atoms of a non-metal or metalloid to those atoms.", "The values leave out spin–orbit coupling.", "The remaining notes are on the crystal's structure and ground state.", "The gap of a halide in r²SCAN+rVV10 is typically 25 to 35% too narrow, by our tests.", "With spin–orbit coupling a gap in r²SCAN+rVV10 is usually too narrow, so it needn't be nearer the real one than the gap without."], "values": {"mean_charges_e": {"Na": 0.86, "Tl": 0.64, "Sc": 1.81, "I": -0.66}, "mean_basin_volumes_Å3": {"Na": 9.8, "Tl": 35.5, "Sc": 11.4, "I": 49.9}}, "structure": {"cell": {"a": 8.276, "c": 19.822}, "sites": [["Na", "3a", 0, 0, 0], ["Tl", "3a", 0, 0, 0.2145], ["Tl", "3a", 0, 0, 0.7256], ["Sc", "3a", 0, 0, 0.5043], ["I", "9b", 0.0256, 0.6074, 0.2563], ["I", "9b", 0.0877, 0.3493, 0.09]], "relaxed_in": "r²SCAN+rVV10", "starting_structure": "a calculated one from the Alexandria database"}, "ground_state": {"method": "r²SCAN+rVV10", "program": "our DFT code", "energy_above_hull_meV_per_atom": 36, "magnetic_order": "none"}, "run_times": {"this_property": ["Our DFT code, r²SCAN+rVV10 single point with Bader charges (10 atoms, 5×5×5 k-mesh): 63 s on 4 vCPUs (Intel Xeon)."]}}